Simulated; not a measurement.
{"property": "binding of a point defect to a dislocation", "host": "Si", "host_structure": "diamond-cubic", "dislocation": "90° Shockley partial", "burgers_vector": "1/6⟨112⟩, 2.22 Å long", "line": "⟨110⟩", "glide_plane": "{111}", "form": "glide set, with the double-period reconstruction", "defect": "interstitial Ta", "series": ["Interstitials at the 90° Shockley partial (double period) in Si, by defect", "Interstitial Ta at the dislocations of Si, by dislocation", "Interstitial Ta at the 90° Shockley partial (double period) in diamond-cubic elements, by host"], "definition": "The defect's energy in the perfect crystal less that at its best place found at the core, each over the same cell without it, so that a positive value means attraction. The defect is defined by the atoms added and removed, and may take any shape. The main value has the Fermi level at the middle of each method's own gap, and on each side the charge that HSE06 makes stable there, among those found. The cores' own bands keep their filling.", "cell": "A periodic cell of 576 atoms, 15.4 Å long along the line, has two straight dislocations of opposite sign, joined by a ribbon of intrinsic stacking fault. Each lies 19 Å from the nearest other, and the cell was strained to cancel its mean stress, except along the line. One dislocation takes the defect.", "method": "Plane-wave PAW DFT in our DFT code, at 0 K, with no vibrations or spin–orbit coupling. Every run has a cutoff of 330 eV (the middle of its fade, and below the program's default for many elements) and Gaussian smearing of 0.01 eV. r²SCAN relaxed the structures, at its own lattice. The values in HSE06 and a dielectric-dependent r²SCAN hybrid (8.5% exact exchange, which is 1/ε∞ in r²SCAN) are single points on those. Each supercell's energy follows our DFT code's search for lower electronic states, magnetic ones included. The reference is a perfect supercell of 576 atoms with the same length along the line. Forces are under 0.02 eV/Å, at the k-point (¼, ¼, ¼). Charged cells have Kumagai and Oba's correction, with r²SCAN's static permittivity (a mean of 11.7), and the two cells are aligned by the potential at the atoms farthest from the cores. A charge counts only where our own test finds its carriers bound to the defect, and not spread through the cell or along a core. A carrier that only a hybrid's own relaxation would trap is missed.", "search": "At the core the learned potential PET-MAD made 96 relaxations, from unlike hollows and other places and from random leaps. At each charge of the main search another learned potential relaxed 76 starts. In 136 more in all, the interstitial had changed places with a near atom. DFT relaxed 17 structures: the lowest of those, and at other charges its own lowest, and some for their likeness to the crystal's best. The perfect crystal was searched likewise, with 4 in DFT.", "known_errors": "This kind of calculation missed its small check against measurements. In Si, r²SCAN binds neutral O 44% and neutral B 90% more strongly than measured, and neutral Au 53% more weakly, though measurements average over sites. A weaker check of sites, mostly against images of nitride alloys, passed with 9 of 10: in eight cases in GaN, AlN and diamond (four from one experiment) r²SCAN puts the solute on the observed side of the core, as its size alone would, and in GaN it picks the dislocation that gathers more Al, but not the one that gathers more Mg. Binding energies in other hosts, and the charge levels, are unchecked. In 15 repeats, a cell with 1.8 times the atoms changed r²SCAN's binding by 0.025 eV (3%) on average, and by up to 0.08 eV (20%) for a charged dopant in GaAs. In 5, a longer line changed it by 0.016 eV (1%) on average. In 29 random cases, two searches from different seeds, one twice as wide and neither with exchanges of atoms, gave main values within 0.05 eV in 25. For a vacancy and an interstitial in SiC they differed by 0.6 and 0.7 eV (19 and 66%). In 6 cases the energy at some charge differed by over 0.1 eV, so the other charges and the levels are less sure. On 67 bindings in 14 semiconductors, r²SCAN in VASP differed by 0.024 eV (2%) on average, and at most by 0.18 eV (43%), for Cu in InP. That leaves out five in which VASP ended in another spin state, and those in which it gave no value. In 58 tests of r²SCAN, PBEsol and RPBE on small cells, these settings gave forces within 0.5% of those at 600 eV with the default cores.", "charge": {"at_the_core": 0, "in_the_perfect_crystal": 0}, "binding_energy_eV": {"r²SCAN": 0.8, "HSE06": 0.83, "dielectric-dependent r²SCAN hybrid": 0.8}, "agreement": "All find attraction. They span 0.03 eV, or 4% of their mean size.", "by_charge": {"+2": {"r²SCAN at the core": "9 Si at 2.50–2.95 Å, 1.0 μB, but not stable while the clean core is neutral, so the core itself may hold these carriers", "r²SCAN in the perfect crystal": "10 Si at 2.49–2.79 Å, 3.0 μB"}, "+1": {"r²SCAN at the core": "10 Si at 2.51–2.95 Å, 0.0 μB", "r²SCAN in the perfect crystal": "10 Si at 2.45–2.86 Å, 0.0 μB", "binding_eV": {"r²SCAN": 0.77, "HSE06": 0.78}}, "0": {"r²SCAN at the core": "10 Si at 2.51–2.93 Å, 1.0 μB", "r²SCAN in the perfect crystal": "10 Si at 2.45–2.81 Å, 1.0 μB", "binding_eV": {"r²SCAN": 0.8, "HSE06": 0.83}}, "−1": {"r²SCAN at the core": "10 Si at 2.49–2.91 Å, 0.0 μB", "r²SCAN in the perfect crystal": "10 Si at 2.46–2.77 Å, 0.0 μB", "binding_eV": {"r²SCAN": 0.79, "HSE06": 0.88}}, "−3": {"r²SCAN at the core": "leaves electrons in a band", "r²SCAN in the perfect crystal": "not calculated"}}, "charge_levels": {"about": "Transitions between the charges that count, in eV above the perfect crystal's valence edge, so with no shallow, hydrogen-like ones. HSE06 has only the charges that r²SCAN makes stable, or nearly so, in or near its gap, at the core or in the crystal. The core's are given only within the window in which the clean core stays neutral, as judged by the clean array's bands and by opening a bond to trap two carriers.", "r²SCAN": {"crystal's_gap": 0.77, "in_the_perfect_crystal": {"+2/+1": 0.13, "+1/0": 0.27, "0/−1": 0.65}, "window": [0.07, 0.59], "at_the_core": {"+1/0": 0.24}, "binding_eV_with_the_Fermi_level_at_the_window's_ends": [0.71, 0.8]}, "HSE06": {"crystal's_gap": 1.15, "in_the_perfect_crystal": {"+2/+1": 0.38, "+1/0": 0.55, "0/−1": 0.98}, "window": [0.09, 0.97], "at_the_core": {"+1/0": 0.51, "0/−1": 0.93}, "binding_eV_with_the_Fermi_level_at_the_window's_ends": [0.49, 0.86]}}, "by_place": {"about": "r²SCAN's binding at each unlike place that it relaxed, with the charge +1 there and in the perfect crystal.", "columns": ["x from the core's middle (Å)", "y", "the clean site's volume (% over the crystal's)", "nearest atoms", "binding (eV)"], "rows": [[-1.4, 1.1, 3.1, "10 Si at 2.51–2.95 Å", 0.77], [-5.7, 2.0, 2.4, "10 Si at 2.46–2.97 Å", 0.31], [1.1, 4.3, 4.8, "10 Si at 2.49–2.95 Å", 0.3], [-1.7, -1.0, 0.2, "9 Si at 2.51–2.97 Å", 0.25], [2.2, -4.3, -3.6, "10 Si at 2.43–2.87 Å", 0.2]]}, "structures_in_r²SCAN": {"about": "Of the main states. Atoms are given in Å from the guest, with z along the line, and at the core y normal to {111}. The crystal's nearest neighbours are 2.36 Å apart. An interstitial's clean site is the six nearest atoms of the clean cell. A Löwdin charge depends on its basis, and suits only a comparison of the two places.", "clean_core": {"period_ang": 7.7, "in_7.70_ang_of_line": {"rings_of_3_4_5_or_7_atoms": {"5": 4, "7": 8}, "atoms_without_their_four_usual_neighbours": {}}, "shortest_and_longest_bonds_ang": {"Si–Si": [2.31, 2.46]}, "least_and_greatest_bond_angle_deg": [94, 134]}, "at_the_core": {"ang_from_the_core's_middle": 1.8, "side": "away from the extra half-plane (stretched)", "clean_site's_Voronoi_volume_percent_over_the_crystal's": 3.1, "electron's_potential_energy_at_the_clean_site_over_the_far_atoms'_eV": -0.17, "nearest_atoms": "10 Si at 2.51–2.93 Å", "host_atoms_that_moved_over_0.3_bonds": 0, "Lowdin_charge_e": 0.16, "moment_added_to_the_cell_muB": 1.0, "guest's_Hirshfeld_moment_muB": 0.37, "atoms": ["Ta 0.00 0.00 0.00", "Si 0.23 2.50 0.08", "Si 0.72 -0.70 2.36", "Si -2.50 -0.60 -0.05", "Si 1.94 -0.71 -1.64", "Si 2.00 -1.69 0.68", "Si -1.07 -1.45 -2.09", "Si -2.19 1.75 -0.01", "Si -1.54 -1.48 1.90", "Si 1.42 1.65 -1.89", "Si 1.38 1.63 2.01", "Si 0.92 -1.68 -3.47", "Si 1.49 -3.90 0.13"]}, "in_the_perfect_crystal": {"nearest_atoms": "10 Si at 2.45–2.81 Å", "host_atoms_that_moved_over_0.3_bonds": 0, "Lowdin_charge_e": 0.03, "moment_added_to_the_cell_muB": 1.0, "guest's_Hirshfeld_moment_muB": 0.33, "relaxation_volume_from_the_cell's_pressure_ang3": 6.5, "atoms": ["Ta 0.00 0.00 0.00", "Si 1.13 -0.79 2.03", "Si -2.32 -0.80 0.05", "Si -0.03 2.46 0.05", "Si 1.19 -0.84 -2.05", "Si 1.13 1.55 -1.95", "Si -1.09 -1.58 -1.95", "Si 2.24 -1.58 -0.03", "Si -2.29 1.62 0.01", "Si -1.15 -1.62 1.99", "Si 1.14 1.62 1.99"]}}, "run_times": ["r²SCAN relaxation of the host alone in the dipole's cell, with a search for lower electronic states, in our DFT code (576 atoms): 339 s on 32 vCPUs (AMD EPYC).", "a search of a defect's sites and shapes, with the learned potential PET-MAD, 2 runs (576 atoms): 142 to 253 s each on 16 vCPUs (Intel Xeon).", "r²SCAN relaxation of the defect in the dipole's cell, with a search for lower electronic states, in our DFT code, 17 runs (577 atoms): 45 to 99 s each on one H100.", "relaxations with a learned potential, and not DFT, 19 runs (577 atoms): 5 to 18 s each on one shared H100.", "HSE06 single point of the defect in the dipole's cell, with a search for lower electronic states, in our DFT code, 5 runs (577 atoms): 58 to 75 s each on one H100.", "HSE06 single point of the host alone in the dipole's cell, with a search for lower electronic states, in our DFT code (576 atoms): 44 s on one H200.", "r²SCAN relaxation of carriers that the clean core traps, in the dipole's cell, with a search for lower electronic states, in our DFT code, 2 runs (576 atoms): 328 to 339 s each on 32 vCPUs (AMD EPYC).", "dielectric-dependent r²SCAN hybrid single point of the defect in the dipole's cell, with a search for lower electronic states, in our DFT code (577 atoms): 92 s on one H100.", "dielectric-dependent r²SCAN hybrid single point of the host alone in the dipole's cell, with a search for lower electronic states, in our DFT code (576 atoms): 54 s on one H200.", "r²SCAN relaxation of the host alone in the perfect supercell, with a search for lower electronic states, in our DFT code (576 atoms): 321 s on 32 vCPUs (AMD EPYC).", "r²SCAN relaxation of the defect in the perfect supercell, with a search for lower electronic states, in our DFT code, 4 runs (577 atoms): 45 to 161 s each on one H100.", "HSE06 single point of the defect in the perfect supercell, with a search for lower electronic states, in our DFT code, 4 runs (577 atoms): 57 to 156 s each on one H100.", "HSE06 single point of the host alone in the perfect supercell, with a search for lower electronic states, in our DFT code (576 atoms): 47 s on one H100.", "dielectric-dependent r²SCAN hybrid single point of the defect in the perfect supercell, with a search for lower electronic states, in our DFT code (577 atoms): 93 s on one H100.", "dielectric-dependent r²SCAN hybrid single point of the host alone in the perfect supercell, with a search for lower electronic states, in our DFT code (576 atoms): 56 s on one H200."]}